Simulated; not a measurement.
{"formula": "RhTi3Se6", "space_group": "R-3", "property": "plasma frequency and Fermi velocity", "method": {"name": "r²SCAN", "program": "The DFT code and BoltzTraP2 26.3.1", "known_error": "In our tests on 28 metals, its plasma frequencies missed the measured ones by 13% in the median and were mostly too high, most of all in the magnets Fe and FeSn, at 1.7 and 2.6 times the measured."}, "notes": ["BoltzTraP2 interpolated the bands from 568 irreducible k-points. The sums over the Fermi surface are at 300 K, without spin–orbit coupling. The plasma frequency is Drude's, unscreened. All electrons are taken to have one mean free path λ, which isn't calculated. Correlations that make electrons heavier are left out."], "structure": {"cell": {"a": 6.182, "c": 17.993}, "sites": [["Rh", "3a", 0, 0, 0], ["Ti", "3b", 0, 0, 0.5], ["Ti", "6c", 0, 0, 0.1674], ["Se", "18f", 0.0012, 0.3363, 0.0816]], "relaxed_in": "r²SCAN", "starting_structure": "a calculated one from the Alexandria database"}, "values": {"plasma_frequency_eV": 2.42, "rms_fermi_velocity_1e5_m_per_s": 2.68, "resistivity_times_mean_free_path_1e-16_ohm_m2": 24.2, "lowest_plasma_frequency_eV": 2.31, "highest_plasma_frequency_eV": 2.47, "resistivity_times_mean_free_path_along_best_axis_1e-16_ohm_m2": 23.1, "resistivity_times_mean_free_path_along_worst_axis_1e-16_ohm_m2": 26.7}, "ground_state": {"method": "r²SCAN", "program": "dft", "energy_above_hull_meV_per_atom": 11, "magnetic_order": "none"}, "notes_on_the_results": {"notes": ["The plasma frequency is 2.47 eV in the ab plane and 2.31 along c, with a root mean square of 2.42. On their own k-mesh, these sums have 0.62 states per eV and atom at the Fermi level.", "The resistivity times λ is 23.1 × 10⁻¹⁶ Ω m² in the ab plane and 26.7 along c, with a harmonic mean of 24.2."]}, "run_times": {"this_property": ["r²SCAN single point with band energies, 5 runs (10 atoms, 245 k-points): from 11 s (bands at 74 k-points) to 23 s (bands at 320 k-points) on 16 vCPUs (AMD EPYC), summing to 87 s.", "BoltzTraP2, band interpolation and Boltzmann transport, 3 runs (10 atoms, 4 bands): from 4 s (74 irreducible k-points) to 4 s (568 irreducible k-points) on 4 vCPUs (AMD EPYC), summing to 12 s.", "Together these used 24 vCPU-minutes."]}}